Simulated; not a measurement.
{"formula": "Nb5W4Mo", "space_group": "P4/mmm", "property": "Bader charges", "method": {"name": "r²SCAN, with Bader's analysis of the density", "program": "our DFT code", "known_error": "In our tests on over 100 crystals, our DFT code's and VASP's mean charges of an element differed by 0.01 e in the median, and by about 0.3 e at most, in perchlorates, where our DFT code's match a calculation with all the electrons."}, "notes": ["Sites are numbered by element in the order of the structure's list, and are given only where an element's atoms differ by 0.05 e or more.", "A Bader charge is not an oxidation state: in a salt it's usually smaller, and in an alloy it also counts how the atoms share the space.", "Our own script averages the atoms' charges, and gives any maximum of the density on a bond between two like atoms of a non-metal or metalloid to those atoms.", "Electrons between the atoms, as in an electride, count as an atom's unless the density has a maximum there.", "The values leave out spin–orbit coupling."], "structure": {"cell": {"a": 3.224, "c": 16.143}, "sites": [["Nb", "1a", 0, 0, 0], ["Nb", "2g", 0, 0, 0.2003], ["Nb", "2g", 0, 0, 0.4007], ["W", "2h", 0.5, 0.5, 0.1], ["W", "2h", 0.5, 0.5, 0.3002], ["Mo", "1d", 0.5, 0.5, 0.5]], "relaxed_in": "r²SCAN", "starting_structure": "a calculated one from the Alexandria database"}, "values": {"mean_charges_e": {"Nb": 0.66, "W": -0.69, "Mo": -0.54}, "charges_of_unlike_sites_e": {"Nb1": 0.68, "Nb2": 0.68, "Nb3": 0.63}, "mean_basin_volumes_Å3": {"Nb": 14.5, "W": 19.3, "Mo": 18.1}}, "ground_state": {"method": "r²SCAN", "program": "our DFT code", "energy_above_hull_meV_per_atom": 23, "magnetic_order": "none"}, "run_times": {"this_property": ["Our DFT code, r²SCAN single point with Bader charges (10 atoms, 512 k-points): 31 s on 4 vCPUs (AMD EPYC)."]}}